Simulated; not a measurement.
{"formula": "Ni3FeSe4", "space_group": "P-43m", "property": "magnetic ground state among collinear orders", "method": {"name": "r²SCAN", "program": "dft", "known_error": "On metals of V to Ni other than oxides and halides in our tests, it told rightly whether a magnet has a net moment or is an antiferromagnet in 82 of 96, made strong magnets' net moments 14% too large on average, and gave moments to 13 of 22 that have no magnetic order. Its competing phases and elements may have used one too. Put on one zero, their energies agreed within 0.13 meV per atom in nine of ten, but about one magnetic run in fifty ended in another state."}, "notes": ["The moments are spins alone, and a site's is that within a sphere whose radius is about 0.4 of its atom's shortest bond.", "The polarisation is averaged over about 0.1 eV.", "Moments that are too large can reverse the polarisation's sign, as they do in iron.", "In our tests r²SCAN made most magnetic metals' net moments too large, a few by over half. A weak moment can be several times too large, and even a large one may not be real.", "Without a U, r²SCAN can turn an insulating sulfide or selenide with moments into a metal, as r²SCAN did GaV₄S₈ in our tests, though most such metals had no gap in HSE06 either."], "caution": "Some of these results are doubtful; see the notes after them.", "values": {"magnetic_order": "ferrimagnetic", "kind_of_order_is_decided_in_this_method": true, "net_moment_μB_per_formula_unit": 0.11, "magnetisation_T": 0.008, "site_moments_μB": {"Ni": -0.7, "Fe": 2.7, "Se": -0.08}, "spin_polarisation_at_fermi_level_percent": 75, "list_of_orders": [{"order": "parallel spins on Fe with Ni opposed", "energy_meV_per_magnetic_atom": 0}, {"order": "spins opposed in 1/3 of the Fe–Fe pairs at 5.38 Å (0.6 μB on only 2/3 of the Ni)", "energy_meV_per_magnetic_atom": 12.7}, {"order": "spins opposed in 2/3 of the Fe–Fe pairs at 5.38 Å (0.6 μB on only 1/3 of the Ni)", "energy_meV_per_magnetic_atom": 16.8}, {"order": "spins opposed in all of the Fe–Fe pairs at 5.38 Å (no moment on Ni)", "energy_meV_per_magnetic_atom": 24}]}, "structure": {"cell": {"a": 5.376}, "sites": [["Ni", "3c", 0, 0.5, 0.5], ["Fe", "1b", 0.5, 0.5, 0.5], ["Se", "4e", 0.2481, 0.2481, 0.2481]], "relaxed_in": "r²SCAN", "starting_structure": "a calculated one from the Open Quantum Materials Database"}, "ground_state": {"method": "r²SCAN", "program": "dft", "energy_above_hull_meV_per_atom": 37}, "notes_on_the_results": {"notes": ["By their coarse meshes of k-points, the list's energies can be several meV off.", "Spins are opposed in all of the Fe–Ni pairs at 2.69 Å and in none of the Ni–Ni pairs at 3.80 Å.", "This is the lowest state found from 16 collinear starts. The list's distances and energies, per Ni or Fe atom, are from rougher runs with fewer k-points, on the structure relaxed from parallel spins. With the two compared states relaxed and with the full k-points, the best other state whose large spins aren't parallel lies 10.1 meV per Ni or Fe atom higher. The list leaves out the state without moments, which lies at +168.", "It isn't a half-metal: the minority spin has a gap of 0.61 eV, but the Fermi level lies 0.18 eV below it."]}}